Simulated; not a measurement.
{"formula": "Sr4BiI5", "space_group": "C2/m", "property": "point defect", "of": {"defect": "C on Bi's site"}, "method": {"name": "r²SCAN+rVV10 supercell at one k-point, searched from several starting structures in PBEsol, corrected for its size, and set against HSE06's band edges", "program": "VASP 6.6.1, with our DFT code for the band edges and the permittivity, and pydefect 0.10.1 for the correction", "known_error": "Twenty-four acceptors' levels were 0.26 eV from measured ones on average, and mostly too deep, and localised holes were up to 0.8 eV too deep; formation energies were 0.5 eV off for Schottky and Frenkel pairs, nearly all in halides, and a like calculation of neutral oxygen vacancies was 0.8 eV off."}, "notes": ["Charges from +1 to −1 were calculated, in a supercell of 50 atoms whose images lie 12.5 Å apart. There, at one mean-value k-point, away from Γ, VASP relaxed eight defect structures with PBEsol, and then, with r²SCAN+rVV10, the best at each charge that the defect held. A relaxation stops, often at its first step in the second functional, once it is predicted to gain under 4 meV more in the first or 8 meV in the second, and that gain is counted. One that runs out of steps may have up to 50 meV left. The size correction (after Kumagai and Oba) uses a static permittivity of 6.2 to 8.0 by axis.", "I₂ is taken as no richer than at 1000 K and 1 bar, and all else is at 0 K.", "Only the nearest neighbours are listed, so longer bonds may be left out.", "The remaining notes are on the crystal's structure and ground state.", "Without spin–orbit coupling, the gap in r²SCAN+rVV10 of a compound of Pb, Bi or Po can be far wider than the real one, as it is in PbTe and Bi₂Te₃.", "With spin–orbit coupling a gap in r²SCAN+rVV10 is usually too narrow, so it needn't be nearer the real one than the gap without."], "caution": "Some of these results are doubtful; see the notes after them.", "values": {"host_band_gap_eV": 1.99, "stable_charges": [0, -1], "further_charges_may_be_stable": true, "transition_levels": [{"charges": "0/-1", "above_valence_band_eV": 0.79, "below_conduction_band_eV": 1.19, "kind": "hole localised at the defect"}], "formation_energy_with_fermi_level_at_valence_band_top_eV": {"0": 1.78, "-1": 2.58}, "formation_energy_with_fermi_level_in_mid_gap_eV": 1.59, "growth_for_these_energies": {"favours_the_defect": "most", "chemical_potentials_from_elements_at_0_K_eV": {"C": -0.46, "Bi": -3.12}, "in_equilibrium_with": ["the phases into which the crystal would decompose, in its place", "elemental Sr", "solid SrI₂ from the Materials Project", "solid Sr₃BiI₃ from Alexandria", "solid Sr₂C₂I from our own calculations"]}, "unpaired_electrons": {"0": 1, "-1": 0}, "capture_of_a_carrier": {"charge_before": 0, "captures": "electron", "zero_phonon_line_eV": 1.19, "relaxation_energy_eV": 0.41, "mean_phonon_energy_meV": 14, "huang_rhys_factor": 28.7, "classical_barrier_to_nonradiative_capture_eV": 0.38, "emission_peak_if_radiative_eV": 0.78, "emission_width_at_300_K_eV": 0.35}}, "structure": {"cell": {"a": 20.584, "b": 4.78, "c": 9.294, "beta": 106.03}, "sites": [["Sr", "4i", 0.1651, 0, 0.1063], ["Sr", "4i", 0.4955, 0, 0.7559], ["Bi", "2a", 0, 0, 0], ["I", "2c", 0, 0, 0.5], ["I", "4i", 0.3322, 0, 0.1509], ["I", "4i", 0.3278, 0, 0.6485]], "relaxed_in": "r²SCAN+rVV10", "starting_structure": "a calculated one from the Open Quantum Materials Database"}, "ground_state": {"method": "r²SCAN+rVV10", "program": "our DFT code", "energy_above_hull_meV_per_atom": 7, "magnetic_order": "none"}, "repeats": [{"of": "the study of a defect", "report": ["With r²SCAN+rVV10, our DFT code recomputed the charge states that are stable or nearly so, on VASP's structures, with its own PAW files and elemental energies. The conditions of growth, the permittivity and HSE06's shift of the band edges weren't recomputed. Our DFT code's orbitals weren't examined, so VASP's runs decide which states count, and which of them move with a band edge. VASP's values are in brackets. Counting from the valence-band top, it has (0/−1) at 0.81 eV (0.79 eV). The defect's formation energy in mid-gap is 1.70 eV (1.59 eV), and its emission peaks at 0.76 eV (0.78 eV). The band is 0.35 eV wide (0.35 eV) at 300 K, but that keeps the phonons' energy from VASP's forces. The light is that of the transition that was picked from VASP's levels, and its relaxation is 0.41 eV (0.41 eV).", "VASP finds no donor level, and the states that our DFT code repeated give none."], "run_times": {"this_calculation": ["Our DFT code, r²SCAN+rVV10 single point, 3 runs (50 atoms, 1 k-point): from 59 s (charged cell) to 1.7 min on 4 vCPUs (Intel Xeon), summing to 4.2 min.", "Our DFT code, r²SCAN+rVV10 single point (50 atoms, 1 k-point, spin-polarised): 73 s on 16 vCPUs (Intel Xeon).", "pydefect, finite-size charge corrections, 2 runs: 2 to 5 s each on 4 vCPUs (Intel Xeon).", "Our DFT code, r²SCAN+rVV10 single point with band energies, 2 runs (10 atoms, 48 k-points): 32 s (bands at 4 k-points) and 41 s (bands at 15 k-points) on 4 vCPUs (Intel Xeon).", "Our DFT code, r²SCAN+rVV10 single point with band energies (10 atoms, 48 k-points, bands at 26 k-points): 10 s on 16 vCPUs (Intel Xeon).", "Together these used 44 vCPU-minutes."]}}], "notes_on_the_results": {"notes": ["Aligned by the mean electrostatic potential, HSE06's valence-band top lies 0.19 eV below r²SCAN+rVV10's, and its conduction-band bottom 0.18 eV above r²SCAN+rVV10's, whose gap is 1.61 eV with the supercell's settings. These values leave out spin–orbit coupling, which narrows the ground state's gap by 0.28 eV. Unless it is said below, a deep level stays put while those edges move, so its depth changes by that edge's shift.", "At the level (0/−1) the hole is localised on a single C (one with 6 Sr neighbours). Its energy is taken from the orbital that it empties, in the distorted cell with that orbital filled, since r²SCAN would spread it out, and moves with the valence-band top from r²SCAN to HSE06. It isn't known whether the defect can turn positive, since no starting structure put a second hole into the first one's distortion.", "At a charge of −1, it has 6 Sr at 2.77 to 2.83 Å, where Bi had 6 Sr at 3.28 Å. At a charge of 0 the defect has the localised hole. 54% of its orbital is on one C, with 22% in all on two Sr nearby. The C's 6 bonds to Sr, of 2.77 to 2.83 Å, change by between −0.04 and +0.21 Å.", "These energies put the crystal 7 meV per atom above its competing phases of other formulas, which is within the functional's error, so it is taken as level with them, which narrows the chemical potentials' range or fixes them.", "At a charge of 0 the defect can capture an electron from the conduction-band bottom, which frees 1.19 eV. The atoms then move, by 3.8 amu^½ Å in mass-weighted distance, and give 0.41 eV to phonons, so the emission peaks at 0.78 eV. Of that relaxation, 0.15 eV is the correction for the cell's size, mostly for the ions' polarisation beyond it. The motion and its forces are only those within the cell. By the forces that set off that motion, the phonons' mean energy is 14 meV, and so the Huang–Rhys factor is 29. That makes the band 0.18 eV wide at half its height in the cold, and 0.35 eV at 300 K. The two states' parabolas cross 0.38 eV up, which is the classical barrier to capture without light. Any error in HSE06's gap passes into these energies. Stiff modes rule the phonons' mean energy, so the Huang–Rhys factor is a lower bound. In our tests in GaN, this method's emission peaks were 0.15 to 0.9 eV too low."]}, "run_times": {"this_property": ["Our DFT code, r²SCAN single point, 2 runs (10 atoms): 7 s (24 k-points) and 32 s (96 k-points) on 4 vCPUs.", "Our DFT code, r²SCAN single point with band energies (10 atoms, 24 k-points, bands at 74 k-points): 14 s on 16 vCPUs (Intel Xeon).", "Our DFT code, r²SCAN single point with band energies, 2 runs (10 atoms): 13 s (48 k-points, bands at 4 k-points) and 30 s (24 k-points, bands at 37 k-points) on 4 vCPUs (Intel Xeon).", "Our DFT code, HSE06 single point with band energies (10 atoms, 30 k-points, bands at 2 k-points): 2.5 min on 16 vCPUs (Intel Xeon).", "Our DFT code, r²SCAN DFPT Γ-point phonons, permittivity and Born charges with their ground state (10 atoms, 36 k-points, further k-points of its own for the field's response): 2.2 min on 16 vCPUs (Intel Xeon).", "pydefect, finite-size charge corrections, 14 runs: 2 to 4 s each on 4 vCPUs, summing to 33 s.", "Its runs, timed or not, include those on the perfect crystal, and any on an element, but not those behind its hull of competing phases."]}}